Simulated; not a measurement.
{"material": "amorphous SiO₂/largely crystalline HfO₂ with an oxide layer of 75% Ti and 25% Ta", "family": "dipole layers between amorphous silica and largely crystalline hafnia", "design": {"dopant": "Ti", "codopant": "Ta", "share": 25}, "added_cations_1e14_per_cm2": {"Ta": 1.81, "Ti": 5.44}, "method": "Learned potentials made this structure. NEP89 quenched the two films, and PET-MAD relaxed them, and then, with every mass set to 25 u, melted the middle of the stack at 5000 K, held it at 3200 K for 4.5 ps, cooled it to 1400 K in 9 ps and then to 100 K, and relaxed it. r²SCAN at 500 eV (PAW, Γ point, dipole correction) then relaxed it for up to 12 steps, towards 0.12 eV/Å. Atoms tagged 0 stayed where the potentials put them, and those tagged 2 moved as one body. The undoped stacks' and crystalline oxides' values were calculated beforehand in the DFT code, with the same PAW files. A threshold shift is the vacuum step of a blank, which is the same stack with a layer of HfO₂, less this stack's.", "check_against_measurements": "This method missed its check: for six elements, differences between mean shifts were 0.32 V off, where 0.25 was allowed and predicting no change gives 0.44. That supports a large change's direction, and not its size. The other quantities are unchecked. Measured with Ti alone, in other stacks: about +0.25 V for 1 nm of its oxide (Maeng et al., Applied Physics Letters 96, 082905, 2010).", "limits": "There is no silicon channel, gate metal or fixed charge, and the layer was put at the interface by hand. The potentials have no explicit long-range electrostatics. PET-MAD's energies favour large dipoles more than r²SCAN's do, so it probably exaggerates differences between layers. The slab's free faces can set its gap. The melt's height is fixed by an assumed volume for each oxide, which the added thickness mostly repeats.", "note": "This is one small glass. Its step scatters from glass to glass by 0.6 to 1.2 V, depending on the layer, so only the mean of many is a prediction. A state's shares are as the DFT code divides it among the atoms, and another division would give other shares.", "zero_of_the_shifts": "The blank only adds HfO₂ to HfO₂, which should shift nothing, yet its vacuum step lies 0.26 ± 0.05 V from that of the stack with no layer, for an unknown cause. So the zero of these shifts is unsure by about that much, and those from the blank were mostly more negative than the measured ones.", "threshold_shift_of_all_cells_V": {"mean": -0.002, "standard_error": 0.066, "cells": 128, "mean_from_the_stack_with_no_layer": 0.263}, "r2SCAN": {"vacuum_step_hafnia_less_silica_eV": -1.721, "slab_gap_eV": 3.587, "highest_filled_state_shares": {"O": 0.95, "Si": 0.0, "Hf": 0.04, "Ta": 0.0, "Ti": 0.0}, "lowest_empty_state_shares": {"O": 0.18, "Si": 0.0, "Hf": 0.04, "Ta": 0.0, "Ti": 0.77}, "threshold_shift_V": 0.55, "largest_force_left_eV_per_angstrom": 0.969, "dopants": {"Ta": {"effective_coordination_number": 4.67, "oxygen_bond_angstrom": 1.931, "share_of_its_oxygens_on_Si": 0.36, "share_of_its_oxygens_on_Hf": 0.36}, "Ti": {"effective_coordination_number": 4.37, "oxygen_bond_angstrom": 1.861, "share_of_its_oxygens_on_Si": 0.38, "share_of_its_oxygens_on_Hf": 0.33}}, "Si_O_Si_bridges": 41, "oxygens_on_one_Si": 14, "O_O_bonds": 0}, "structure_from_the_learned_potentials": {"cell_angstrom": [10.5, 10.5, 29.0], "elements": "O O O O O Si Si O O O O O O O Si O O Si O O O Si Si Si Si O O Si O O O Si O Si O O O O O O O Si O O O Si O Si O O Si Si O O Si O Si O O Si Si O O O Si O Si O O Si O Si Hf Hf Hf Hf Hf O O O O Hf O O Hf O Hf Hf Hf O O O O Hf O Hf O O O O O O O O O O O O O O O Hf Hf O Hf O Hf O O O Hf O Hf O O O O Hf O Hf O Hf Hf Hf O O O O O O O O O Hf O O Ta Ti Ti O O Ta O Ti O Ti O O O O O O O O Ti O O Ti O", "tags": "1110111100111110000111101000101100000110110110000100000100101100011000012121212121222121221112221112222122112112122122121111221111112122122122111111111111111111111111111", "positions_angstrom": [[6.287, 2.827, 19.508], [2.548, 7.426, 10.168], [2.22, 4.849, 9.955], [6.349, 4.383, 5.66], [6.907, 8.793, 9.368], [3.106, 6.014, 10.708], [2.855, 2.398, 11.14], [4.626, 5.544, 10.455], [3.03, 7.819, 6.013], [0.044, 4.913, 8.391], [10.334, 0.403, 9.731], [2.98, 3.605, 12.212], [1.22, 8.093, 15.165], [7.114, 5.045, 11.293], [3.204, 10.126, 11.845], [4.617, 9.996, 6.181], [5.6, 1.878, 5.667], [1.66, 4.864, 8.447], [2.139, 3.711, 7.415], [2.651, 2.789, 16.319], [9.184, 5.635, 12.876], [7.719, 6.092, 12.312], [2.484, 8.768, 9.305], [7.954, 4.515, 5.925], [6.114, 5.044, 10.019], [3.749, 8.804, 8.362], [10.024, 2.492, 7.346], [2.183, 3.877, 5.794], [6.221, 3.412, 9.752], [4.959, 3.397, 7.74], [4.655, 9.555, 12.338], [10.293, 1.839, 10.475], [3.728, 3.622, 5.364], [8.817, 10.15, 6.061], [9.662, 0.844, 5.329], [1.021, 2.878, 5.199], [1.15, 9.013, 8.359], [4.626, 0.596, 14.991], [6.531, 6.2, 8.951], [2.187, 6.271, 7.852], [1.341, 2.323, 10.563], [7.158, 7.132, 14.944], [5.723, 0.973, 8.139], [9.435, 8.517, 9.838], [2.762, 9.995, 10.304], [6.803, 7.678, 8.212], [1.872, 5.429, 5.386], [10.202, 9.527, 8.843], [5.679, 7.827, 7.043], [8.78, 7.023, 15.247], [5.149, 3.364, 6.112], [10.038, 2.383, 5.718], [9.385, 9.998, 7.562], [8.171, 4.303, 7.54], [5.798, 0.552, 6.557], [3.921, 2.234, 9.896], [9.48, 3.697, 8.288], [8.848, 3.365, 5.179], [9.645, 10.305, 13.924], [4.233, 8.568, 6.848], [8.005, 8.754, 10.594], [7.77, 7.518, 11.581], [7.244, 10.468, 6.178], [8.555, 5.945, 5.408], [9.135, 7.288, 6.128], [3.21, 1.192, 12.154], [5.227, 2.386, 8.944], [8.223, 7.359, 7.486], [0.26, 7.228, 6.305], [1.817, 6.752, 6.341], [8.934, 8.699, 5.326], [2.742, 8.122, 15.817], [0.88, 1.265, 23.385], [5.186, 4.733, 19.7], [3.475, 3.016, 22.3], [10.303, 8.262, 19.671], [8.723, 6.515, 22.277], [3.945, 4.709, 18.056], [2.358, 4.764, 22.005], [1.378, 1.152, 18.125], [7.603, 4.766, 21.992], [7.954, 3.176, 18.285], [4.846, 3.02, 23.774], [7.288, 10.01, 23.81], [6.14, 1.264, 23.396], [6.338, 10.242, 19.682], [3.476, 6.517, 22.298], [7.696, 6.599, 18.378], [8.721, 10.015, 22.276], [2.032, 3.013, 23.821], [8.913, 6.58, 20.079], [0.957, 6.513, 20.0], [8.94, 9.946, 20.134], [6.14, 4.765, 23.394], [10.09, 3.015, 23.752], [0.884, 4.763, 23.387], [9.082, 4.892, 18.13], [7.146, 1.173, 13.956], [0.958, 9.988, 20.029], [4.885, 1.272, 21.815], [4.885, 8.266, 21.813], [7.289, 6.516, 23.808], [2.03, 6.516, 23.814], [1.677, 0.53, 14.851], [7.604, 8.265, 21.989], [10.132, 1.269, 21.795], [3.794, 8.233, 18.58], [8.992, 3.109, 20.111], [10.133, 8.269, 21.797], [1.294, 8.214, 18.235], [6.266, 6.51, 19.867], [6.142, 8.263, 23.392], [5.319, 8.371, 19.737], [7.288, 3.016, 23.81], [0.884, 8.266, 23.385], [3.724, 6.248, 20.175], [3.473, 10.018, 22.297], [4.844, 10.018, 23.769], [6.89, 0.351, 16.998], [2.029, 10.016, 23.818], [5.028, 1.279, 19.69], [6.621, 8.342, 18.186], [10.414, 4.78, 19.678], [8.839, 1.21, 18.363], [10.091, 6.516, 23.751], [4.844, 6.517, 23.773], [1.405, 4.777, 18.194], [2.448, 9.878, 18.665], [0.963, 2.967, 19.842], [2.407, 3.016, 18.382], [3.877, 1.095, 17.997], [2.482, 6.526, 18.57], [8.721, 3.016, 22.277], [10.345, 1.215, 19.677], [2.357, 1.268, 22.002], [10.132, 4.764, 21.799], [3.053, 6.741, 16.557], [2.359, 8.269, 22.004], [4.883, 4.77, 21.814], [3.779, 10.116, 20.223], [10.088, 10.021, 23.751], [7.604, 1.265, 21.999], [5.492, 3.012, 16.086], [5.034, 4.895, 16.334], [9.602, 1.758, 11.938], [1.132, 5.316, 14.273], [3.056, 1.012, 15.975], [2.765, 4.88, 13.477], [7.793, 9.95, 18.393], [6.434, 6.44, 16.211], [10.451, 8.01, 12.99], [10.266, 6.605, 14.087], [8.054, 2.73, 16.325], [6.75, 1.696, 15.724], [4.123, 4.986, 14.602], [5.147, 9.503, 14.094], [2.883, 6.222, 12.293], [3.904, 8.377, 14.692], [8.996, 8.393, 18.096], [6.804, 6.222, 13.643], [3.733, 3.005, 20.066], [2.012, 9.465, 12.686], [9.373, 2.97, 9.719], [6.686, 8.651, 14.595], [0.79, 9.551, 13.96], [2.829, 9.586, 16.618], [7.885, 10.084, 11.485], [8.492, 0.638, 12.848], [6.542, 4.807, 18.066]]}, "structure_after_r2SCAN": {"cell_angstrom": [10.5, 10.5, 29.0], "elements": "O O O O O Si Si O O O O O O O Si O O Si O O O Si Si Si Si O O Si O O O Si O Si O O O O O O O Si O O O Si O Si O O Si Si O O Si O Si O O Si Si O O O Si O Si O O Si O Si Hf Hf Hf Hf Hf O O O O Hf O O Hf O Hf Hf Hf O O O O Hf O Hf O O O O O O O O O O O O O O O Hf Hf O Hf O Hf O O O Hf O Hf O O O O Hf O Hf O Hf Hf Hf O O O O O O O O O Hf O O Ta Ti Ti O O Ta O Ti O Ti O O O O O O O O Ti O O Ti O", "tags": "1110111100111110000111101000101100000110110110000100000100101100011000012121212121222121221112221112222122112112122122121111221111112122122122111111111111111111111111111", "positions_angstrom": [[5.861, 2.276, 19.753], [2.658, 7.365, 10.176], [2.239, 4.813, 9.951], [6.349, 4.383, 5.66], [6.916, 8.748, 9.412], [3.163, 5.933, 10.73], [2.9, 2.26, 11.195], [4.678, 5.445, 10.477], [3.03, 7.819, 6.013], [0.044, 4.913, 8.391], [10.305, 0.395, 9.737], [2.987, 3.478, 12.269], [0.844, 7.904, 15.32], [7.283, 4.976, 11.099], [3.088, 9.981, 11.894], [4.617, 9.996, 6.181], [5.6, 1.878, 5.667], [1.66, 4.864, 8.447], [2.139, 3.711, 7.415], [2.305, 2.208, 16.618], [9.233, 5.545, 12.793], [7.76, 5.953, 12.244], [2.484, 8.715, 9.31], [7.954, 4.515, 5.925], [6.152, 4.992, 9.943], [3.749, 8.804, 8.362], [10.024, 2.492, 7.346], [2.183, 3.877, 5.794], [6.249, 3.352, 9.715], [4.959, 3.397, 7.74], [4.364, 9.129, 12.469], [10.301, 1.814, 10.505], [3.728, 3.622, 5.364], [8.817, 10.15, 6.061], [9.662, 0.844, 5.329], [1.021, 2.878, 5.199], [1.15, 9.013, 8.359], [4.699, -0.182, 15.174], [6.488, 6.182, 8.887], [2.187, 6.271, 7.852], [1.371, 2.203, 10.664], [6.97, 6.481, 14.994], [5.723, 0.973, 8.139], [9.444, 8.502, 9.855], [2.732, 9.932, 10.322], [6.803, 7.678, 8.212], [1.872, 5.429, 5.386], [10.202, 9.527, 8.843], [5.679, 7.827, 7.043], [8.597, 6.561, 15.268], [5.149, 3.364, 6.112], [10.038, 2.383, 5.718], [9.385, 9.998, 7.562], [8.171, 4.303, 7.54], [5.798, 0.552, 6.557], [3.933, 2.198, 9.919], [9.48, 3.697, 8.288], [8.848, 3.365, 5.179], [9.641, 10.373, 14.024], [4.233, 8.568, 6.848], [8.019, 8.681, 10.641], [7.732, 7.452, 11.638], [7.244, 10.468, 6.178], [8.555, 5.945, 5.408], [9.135, 7.288, 6.128], [3.349, 1.043, 12.173], [5.214, 2.363, 8.936], [8.223, 7.359, 7.486], [0.26, 7.228, 6.305], [1.817, 6.752, 6.341], [8.934, 8.699, 5.326], [2.322, 7.737, 16.036], [0.459, 0.692, 23.648], [4.73, 4.208, 19.931], [3.054, 2.442, 22.563], [9.91, 7.726, 19.932], [8.302, 5.942, 22.539], [3.595, 4.163, 18.19], [1.937, 4.191, 22.267], [0.964, 0.627, 18.504], [7.182, 4.193, 22.255], [7.54, 2.601, 18.584], [4.425, 2.446, 24.036], [6.867, 9.437, 24.073], [5.719, 0.691, 23.659], [5.923, 9.716, 19.784], [3.055, 5.944, 22.56], [7.316, 6.012, 18.663], [8.3, 9.442, 22.538], [1.611, 2.44, 24.084], [8.504, 6.02, 20.353], [0.549, 5.984, 20.213], [8.525, 9.362, 20.372], [5.719, 4.192, 23.656], [9.669, 2.442, 24.014], [0.463, 4.19, 23.649], [8.675, 4.305, 18.426], [7.182, 1.105, 14.066], [0.563, 9.43, 20.322], [4.464, 0.698, 22.077], [4.464, 7.692, 22.076], [6.868, 5.942, 24.07], [1.61, 5.943, 24.076], [1.845, 0.102, 15.014], [7.183, 7.692, 22.252], [9.711, 0.696, 22.058], [3.397, 7.675, 18.847], [8.578, 2.533, 20.402], [9.712, 7.696, 22.06], [0.886, 7.733, 18.47], [5.849, 5.948, 20.135], [5.721, 7.69, 23.654], [4.926, 7.828, 19.975], [6.867, 2.443, 24.072], [0.463, 7.693, 23.647], [3.278, 5.641, 20.396], [3.052, 9.445, 22.559], [4.423, 9.445, 24.031], [6.801, -0.408, 16.983], [1.608, 9.443, 24.08], [4.624, 0.728, 20.001], [6.212, 7.721, 18.409], [10.026, 4.229, 19.952], [8.418, 0.67, 18.63], [9.67, 5.943, 24.014], [4.423, 5.944, 24.036], [1.008, 4.215, 18.455], [2.038, 9.361, 18.902], [0.549, 2.438, 20.143], [1.983, 2.461, 18.646], [3.54, 0.57, 18.26], [2.058, 6.001, 18.752], [8.3, 2.443, 22.54], [9.936, 0.665, 19.956], [1.936, 0.695, 22.264], [9.712, 4.191, 22.062], [2.45, 6.342, 16.779], [1.938, 7.696, 22.266], [4.462, 4.197, 22.076], [3.376, 9.564, 20.476], [9.667, 9.448, 24.013], [7.183, 0.692, 22.261], [4.898, 2.119, 16.2], [4.835, 4.115, 16.534], [9.567, 1.749, 11.956], [1.092, 5.206, 14.203], [3.168, 0.587, 16.204], [2.756, 4.759, 13.518], [7.428, 9.333, 18.545], [6.292, 5.627, 16.195], [10.231, 7.952, 13.114], [10.18, 6.47, 14.156], [7.444, 2.281, 16.632], [6.486, 1.018, 15.812], [3.947, 4.602, 14.85], [4.791, 8.737, 14.216], [2.97, 6.097, 12.329], [3.408, 7.783, 14.808], [8.611, 7.784, 18.325], [6.772, 5.791, 13.53], [3.315, 2.459, 20.313], [1.707, 9.498, 12.584], [9.435, 2.971, 9.729], [6.338, 7.972, 14.772], [0.665, 9.427, 14.015], [2.603, 9.167, 16.86], [7.913, 9.997, 11.568], [8.482, 0.626, 12.884], [6.129, 4.257, 18.304]]}, "run_times": ["melt and quench of 2 cells with the learned potential PET-MAD, 64 runs (169 atoms): 2,321 to 8,262 s each on 4 vCPUs (AMD EPYC, Intel Xeon).", "r²SCAN relaxation, 128 runs (169 atoms): 108 to 1,834 s each on 16 vCPUs (AMD EPYC, Intel Xeon).", "HSE06 single point, 4 runs (169 atoms): 456 to 996 s each on 16 vCPUs (AMD EPYC, Intel Xeon)."]}